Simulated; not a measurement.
{"formula": "Ca4YS5", "space_group": "I4/mmm", "property": "relaxed structure and formation energy", "method": {"name": "r²SCAN", "program": "dft", "known_error": "On compounds other than oxides and halides in our tests, it missed measured formation enthalpies by 0.06 eV per atom and volumes by 1.6% on average. Its competing phases and elements may have used any of our builds. Put on one zero, their energies agreed within 0.13 meV per atom in nine of ten, but about one magnetic run in fifty ended in another state."}, "notes": ["A learned potential took the relaxation's first steps, and DFT finished it. No distortion of lower symmetry was looked for, except any that an order of spins or orbitals brings, so the crystal may be unstable against one.", "The hull is built from a list of measured and predicted phases of these elements, in the same method. Most of those were relaxed by a learned potential and then loosely by DFT, which in a few left the potential's cell as it was.", "In our tests the cohesive energies of 22 transition metals missed by 0.4 eV per atom on average, and a compound carries its elements' errors in proportion.", "The states at the Fermi level are averaged over about 0.1 eV.", "A label such as Ca1 counts that element's sites, in the structure's order.", "The formation energy is relative to fcc Ca, hcp Y (ferromagnetic in r²SCAN, unlike the real metal; the moments lower that metal by about 40 meV per Y atom) and orthorhombic S₈.", "Our list of phases has no other structure of this formula, so none was compared."], "values": {"formation_energy_eV_per_atom": -2.412, "energy_above_hull_meV_per_atom": 10, "cohesive_energy_eV_per_atom": 5.13, "band_gap_eV": 0.0, "states_at_fermi_level_per_eV_per_atom": 0.15, "unenhanced_sommerfeld_coefficient_mJ_per_K2_per_mol_of_atoms": 0.36, "density_g_per_cm3": 3.02, "volume_Å3_per_atom": 22.53, "magnetic_order": "none", "dimensions_of_bonding": 3, "is_polar": false, "nearest_neighbours_Å": {"Y–S": 2.78, "Ca–S": 2.82}, "neighbours": {"Ca1": "6 S (4 at 2.82, 1 at 2.85 and 1 at 2.88 Å) [CaS₆ octahedron]", "Ca2": "6 S (5 at 2.82 and 1 at 2.83 Å) [CaS₆ octahedron]", "Y": "6 S (2 at 2.78 and 4 at 2.82 Å) [YS₆ octahedron]", "S1": "4 Y at 2.82 Å and 2 Ca at 2.82 Å", "S2": "1 Y at 2.78 Å and 5 Ca (4 at 2.82 and 1 at 2.88 Å)", "S3": "6 Ca (4 at 2.82, 1 at 2.83 and 1 at 2.85 Å)"}, "shortest_distances_of_other_pairs_Å": {"Ca–Ca": 3.99, "Y–Y": 3.99, "Ca–Y": 3.99}, "lowest_mixture_of_other_formulas": [{"formula": "CaS", "space_group": "Fm-3m", "share_of_atoms": 0.7, "formation_energy_eV_per_atom": -2.461, "structure_is_from": "the Materials Project"}, {"formula": "CaY2S3", "space_group": "P-3m1", "share_of_atoms": 0.3, "formation_energy_eV_per_atom": -2.333, "structure_is_by_analogy": true}], "energy_above_that_mixture_meV_per_atom": 10}, "structure": {"cell": {"a": 3.989, "c": 28.32}, "sites": [["Ca", "4e", 0, 0, 0.1997], ["Ca", "4e", 0, 0, 0.4003], ["Y", "2a", 0, 0, 0], ["S", "2b", 0, 0, 0.5], ["S", "4e", 0, 0, 0.0981], ["S", "4e", 0, 0, 0.3004]], "relaxed_in": "r²SCAN", "before_relaxation": {"source": "a calculated one from the Alexandria database", "space_group": "I4/mmm", "cell": {"a": 4.001, "c": 28.414}, "sites": [["Ca", "4e", 0, 0, 0.1997], ["Ca", "4e", 0, 0, 0.4004], ["Y", "2a", 0, 0, 0], ["S", "2b", 0, 0, 0.5], ["S", "4e", 0, 0, 0.0981], ["S", "4e", 0, 0, 0.3004]]}}, "notes_on_the_results": {"notes": ["Through its 6 S, Ca1 shares edges with 12 Ca, and corners with 5 Ca (Ca–S–Ca 180°) and 1 Y. Through its 6 S, Ca2 shares edges with 8 Ca and 4 Y, and corners with 6 Ca (Ca–S–Ca 178 to 180°). Through its 6 S, Y shares edges with 8 Ca and 4 Y, and corners with 2 Ca and 4 Y (Y–S–Y 180°).", "The relaxed crystal is itself among the listed phases, one from Alexandria.", "No lower state came from starting with parallel or opposed spins."]}, "run_times": {"relaxation_and_ground_state": ["The learned potential PET-MAD, first guess at the structure, which DFT may not use (10 atoms): 9 s on 4 vCPUs (Intel Xeon).", "r²SCAN single point, 7 runs (10 atoms): from 9 s (243 k-points, light settings) to 16 s (243 k-points, spin-polarised, light settings) on 4 vCPUs (AMD EPYC), summing to 84 s.", "r²SCAN single point, 3 runs (20 atoms, 100 k-points, spin-polarised, light settings): 11 to 14 s each on 16 vCPUs (AMD EPYC), summing to 39 s.", "r²SCAN relaxation (10 atoms, 243 k-points, 4 steps): 7 s on 16 vCPUs (AMD EPYC).", "r²SCAN single point with band energies (10 atoms, 200 k-points, bands at 119 k-points): 11 s on 16 vCPUs (AMD EPYC).", "Together these used 21 vCPU-minutes."]}}